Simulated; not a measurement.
{"material": "amorphous In₅₃Ga₄₇ oxide", "family": "amorphous oxide semiconductors", "design": {"base": "Ga", "second": "In", "second_percent": 53, "third": null, "third_percent": 0, "fourth": null, "fourth_percent": 0}, "nominal_atomic_percent": {"Ga": 18.8, "In": 21.2, "O": 60.0}, "method": "One cell of this glass, which learned potentials quenched from the melt and DFT then relaxed. One cell's values scatter about the glass's. Springs kept the hot anions from pairing. So fast a quench leaves more disorder than a real glass has, and the composition may really crystallise or unmix. VASP then calculated the cells in r²SCAN+rVV10 at one k-point, without spin. A cell counts as relaxed if no force is over 0.15 eV/Å. A learned potential proposes how the ions follow a strain or a field, and directions in which it slides are pinned. That can leave one cell's modulus a fifth too high. The moduli are Voigt's averages, an upper bound. Neighbours are counted within 1.32 times the cation's usual distance to its three nearest anions, and their means are over the cations. The mean bond length averages each kind of bond's median. The formation energy is from the elements' crystals and molecules, whose runs had their own cutoff and k-meshes, with no correction. The electrons' responses are plain r²SCAN's. The spectrum is of independent electrons on a finer mesh, with the empty bands raised by HSE06's shift. Tauc's line is fitted where α is 30,000 to 200,000 per cm, and no gap is given where it ends well below the cells' lowest transitions. The index is at 633 nm, from ε∞ in a finite field, with that spectrum's dispersion.", "check_against_measurements": {"summary": "Against measurements on dense films and bulk glasses of oxides and oxynitrides, this method's mean error, and its root-mean-square error in a change, were: density 1% low and 5% (45 cases); Young's modulus 18% low and 21% (29 cases); index 1% high and 3% (34 cases); dielectric constant κ 3% low and 37% (76 cases); Tauc gap 13% low and 23% (31 cases, and 1 with no value). Over amorphous materials of all sorts, they were 1% high and 2% for 50 bond lengths, and 1% high and 13% for 53 coordination numbers. No formation energy or thermal conductivity was compared.", "properties": {"density": {"bar": "met", "least_change_taken_as_resolved": "12%"}, "Young's modulus": {"bar": "missed, with an error in a change of 21% (23% among films), against a bar of 11% and 64% for predicting no change", "least_change_taken_as_resolved": "26%"}, "refractive index": {"bar": "missed, with an error in a change of 4.1% among films, against a bar of 3.5% and 19% for predicting no change", "least_change_taken_as_resolved": "7%"}, "dielectric constant κ": {"bar": "missed, with an error in a change of 37% (45% among films), against a bar of 15% and 90% for predicting no change", "least_change_taken_as_resolved": "57%"}, "mean bond length": {"bar": "missed, with an error in a change of 2.7% among films, against a bar of 2% and 22% for predicting no change", "least_change_taken_as_resolved": "4%"}, "mean coordination number": {"bar": "missed, with an error in a change of 13% (15% among films), against a bar of 10% and 69% for predicting no change", "least_change_taken_as_resolved": "17%"}}}, "atoms_in_the_cell": {"Ga": 19, "In": 21, "O": 60}, "density_g_per_cm3": 6.43, "youngs_modulus_gpa": 125.403, "mean_coordination": 5.525, "mean_bond_length_angstrom": 2.072, "formation_energy_ev_per_atom": -1.885, "bulk_modulus_gpa": 113.407, "shear_modulus_gpa": 47.656, "failures": [], "structure_from_the_learned_potential": {"cubic_cell_side_angstrom": 10.692, "positions_angstrom": {"Ga": [[7.206, 1.109, 6.179], [3.728, 4.716, 2.274], [7.419, 2.108, 9.232], [3.313, 0.669, 2.671], [9.115, 8.225, 2.367], [8.203, 8.563, 5.784], [6.926, 5.35, 6.259], [3.193, 8.333, 10.396], [7.843, 2.903, 3.346], [8.047, 9.583, 8.561], [5.624, 7.933, 8.278], [2.092, 0.311, 6.042], [2.576, 0.798, 9.669], [0.887, 9.996, 3.191], [1.181, 2.234, 1.47], [7.185, 7.802, 0.48], [10.397, 3.357, 9.887], [0.623, 5.63, 6.271], [4.991, 0.615, 7.973]], "In": [[0.164, 8.728, 10.268], [7.148, 10.469, 3.443], [0.78, 5.621, 1.499], [9.007, 0.496, 0.928], [4.99, 5.169, 9.518], [8.762, 6.349, 8.97], [7.705, 4.893, 1.079], [3.613, 7.788, 2.722], [0.465, 8.456, 6.656], [6.105, 6.854, 3.755], [5.249, 2.504, 0.746], [2.224, 3.034, 7.584], [10.307, 0.758, 7.78], [9.288, 5.655, 4.09], [3.845, 5.796, 6.285], [1.695, 5.962, 9.016], [4.868, 2.826, 4.976], [5.698, 10.264, 0.496], [1.629, 3.069, 4.313], [4.76, 9.429, 5.333], [9.386, 3.51, 6.606]], "O": [[10.335, 6.863, 2.704], [5.593, 8.973, 3.451], [5.078, 0.801, 2.089], [4.536, 8.557, 0.901], [9.284, 9.56, 6.992], [0.426, 4.417, 7.698], [1.414, 1.168, 3.091], [1.231, 3.77, 2.403], [3.191, 1.111, 7.705], [9.17, 2.464, 8.696], [9.02, 4.23, 2.584], [10.305, 2.085, 0.593], [4.171, 7.435, 4.919], [1.114, 9.662, 4.965], [6.517, 3.526, 2.101], [4.571, 0.749, 9.81], [8.034, 4.107, 5.03], [1.107, 1.947, 9.059], [3.61, 0.484, 4.839], [9.492, 10.292, 9.594], [9.032, 7.692, 0.006], [5.593, 6.156, 7.491], [8.561, 1.214, 2.839], [7.537, 7.948, 7.724], [1.25, 10.147, 7.503], [7.169, 1.22, 0.155], [0.016, 7.319, 8.571], [0.11, 4.39, 5.028], [2.6, 9.59, 2.564], [4.833, 9.459, 7.438], [8.737, 9.017, 4.012], [4.975, 6.096, 2.303], [10.41, 9.589, 1.76], [6.745, 6.191, 10.285], [7.623, 6.908, 2.157], [9.156, 4.741, 10.296], [4.042, 7.255, 9.175], [8.189, 4.978, 7.522], [6.638, 1.775, 4.417], [7.096, 0.521, 8.167], [5.476, 4.89, 5.161], [3.685, 3.051, 3.239], [1.099, 1.895, 6.052], [6.543, 8.942, 9.74], [2.695, 1.458, 0.806], [8.989, 1.536, 6.228], [1.692, 7.23, 0.116], [6.165, 3.371, 9.635], [1.088, 4.516, 10.433], [3.286, 4.717, 8.324], [1.994, 6.71, 6.818], [10.08, 6.898, 5.754], [6.872, 10.017, 5.611], [7.598, 9.491, 1.472], [2.059, 9.74, 10.038], [7.535, 6.839, 5.199], [3.017, 3.849, 5.763], [2.453, 6.036, 2.706], [4.047, 4.208, 0.518], [5.629, 1.958, 6.796]]}}, "structure_relaxed_by_dft": {"cubic_cell_side_angstrom": 10.664, "positions_angstrom": {"Ga": [[7.194, 1.095, 6.158], [3.656, 4.683, 2.271], [7.398, 2.107, 9.207], [3.324, 0.721, 2.693], [9.076, 8.219, 2.332], [8.213, 8.514, 5.77], [6.896, 5.313, 6.236], [3.187, 8.315, 10.387], [7.838, 2.892, 3.343], [8.033, 9.549, 8.542], [5.605, 7.907, 8.249], [2.107, 0.319, 6.05], [2.578, 0.804, 9.645], [0.887, 9.981, 3.19], [1.189, 2.237, 1.456], [7.141, 7.768, 0.481], [10.388, 3.36, 9.835], [0.594, 5.628, 6.263], [4.998, 0.615, 7.952]], "In": [[0.163, 8.713, 10.259], [7.133, 10.442, 3.439], [0.748, 5.614, 1.494], [8.994, 0.508, 0.927], [4.969, 5.151, 9.491], [8.74, 6.332, 8.935], [7.68, 4.87, 1.064], [3.58, 7.768, 2.721], [0.493, 8.438, 6.651], [6.071, 6.814, 3.733], [5.217, 2.498, 0.76], [2.215, 3.036, 7.56], [10.286, 0.745, 7.761], [9.239, 5.661, 4.068], [3.825, 5.773, 6.249], [1.713, 5.969, 8.997], [4.844, 2.792, 4.96], [5.685, 10.234, 0.507], [1.581, 3.052, 4.304], [4.753, 9.404, 5.309], [9.364, 3.482, 6.575]], "O": [[10.302, 6.866, 2.697], [5.588, 8.937, 3.434], [5.1, 0.791, 2.101], [4.552, 8.51, 0.908], [9.283, 9.536, 6.982], [0.414, 4.407, 7.69], [1.383, 1.182, 3.091], [1.283, 3.784, 2.386], [3.194, 1.123, 7.67], [9.148, 2.452, 8.658], [9.022, 4.229, 2.56], [10.276, 2.102, 0.59], [4.143, 7.416, 4.911], [1.137, 9.635, 4.969], [6.508, 3.507, 2.098], [4.563, 0.742, 9.786], [8.004, 4.076, 5.0], [1.109, 1.95, 9.042], [3.624, 0.52, 4.835], [9.473, 10.273, 9.579], [9.004, 7.668, 0.013], [5.573, 6.136, 7.46], [8.572, 1.208, 2.843], [7.534, 7.906, 7.7], [1.274, 10.116, 7.519], [7.153, 1.215, 0.159], [0.027, 7.307, 8.558], [0.089, 4.391, 5.006], [2.612, 9.595, 2.567], [4.808, 9.432, 7.416], [8.724, 8.998, 3.999], [4.929, 6.056, 2.29], [10.396, 9.577, 1.738], [6.719, 6.167, 10.233], [7.588, 6.867, 2.153], [9.138, 4.733, 10.26], [4.003, 7.227, 9.143], [8.173, 4.949, 7.493], [6.615, 1.745, 4.401], [7.077, 0.512, 8.143], [5.446, 4.858, 5.126], [3.673, 2.973, 3.21], [1.071, 1.888, 6.052], [6.516, 8.92, 9.709], [2.724, 1.476, 0.81], [8.98, 1.509, 6.191], [1.683, 7.22, 0.145], [6.14, 3.367, 9.615], [1.106, 4.52, 10.4], [3.282, 4.705, 8.28], [1.984, 6.702, 6.79], [10.023, 6.91, 5.746], [6.857, 9.965, 5.608], [7.588, 9.461, 1.472], [2.053, 9.728, 10.046], [7.506, 6.804, 5.176], [2.983, 3.839, 5.718], [2.41, 6.034, 2.735], [4.012, 4.195, 0.506], [5.629, 1.986, 6.791]]}}, "run_times": ["melt and quench on the learned potential PET-MAD-S 1.6 (with VASP's single points, to correct its pressure), 6 runs (100 atoms): 1,798 to 6,368 s each on 16 vCPUs (AMD EPYC, Intel Xeon).", "r²SCAN+rVV10 relaxation in VASP, 6 runs (100 atoms): 832 to 5,134 s each on 16 vCPUs (AMD EPYC, Intel Xeon).", "r²SCAN response to a field in VASP, 3 runs (100 atoms): 1,247 to 3,886 s each on 16 vCPUs (AMD EPYC, Intel Xeon).", "r²SCAN+rVV10 force constants in VASP, 3 runs (100 atoms): 1,573 to 2,332 s each on 16 vCPUs (AMD EPYC, Intel Xeon).", "r²SCAN+rVV10 elastic constants in VASP, 5 runs (100 atoms): 2,527 to 9,895 s each on 16 vCPUs (AMD EPYC, Intel Xeon).", "HSE06 levels in VASP, 3 runs (100 atoms): 227 to 398 s each on 16 vCPUs (AMD EPYC, Intel Xeon).", "r²SCAN optical spectrum in VASP, 3 runs (100 atoms): 1,424 to 2,402 s each on 16 vCPUs (AMD EPYC, Intel Xeon)."]}